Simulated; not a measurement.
{"step": "CH2NH2* → CHNH2* + H*", "face": "C49-TiSi₂(021)", "about": "Part of a network of reactions for the thermal atomic layer deposition of TiSi2 on itself. The slab was cut from the crystal at rev-vdW-DF2's lattice (a = 3.537, b = 13.585, c = 3.572 Å), and is 8.6 Å thick, with its lowest 56% of atoms held and Si outermost. In rev-vdW-DF2 it had the lowest surface energy, by only 0.1%, of 34 endings of 9 low-index faces that aren't polar, each in its smallest cell, at chemical potentials midway between those of the film's equilibria with its two neighbouring solids. In rev-vdW-DF2's tests of this slab with Cl, CO and an adatom, a finer k-mesh than the energies' moved an energy of adsorption by up to 0.010 eV (0.7%), a wider cell (where the site was the same) by 0.01 eV (0.8%), and more held layers by 0.04 eV (3.3%), where the percentages are of those energies' mean size. By rev-vdW-DF2's static energies this ending would take up more Si even at the film's Si-poor limit, so a lone fragment here binds to a face that would probably be partly covered. The solid TiSi2 of a cycle's reactions is the usual form, against which this one's static energy is -0.015 eV an atom in rev-vdW-DF2. The film is taken to be this form of the crystal, though it may grow in another, or be amorphous.", "method": "Plane-wave PAW DFT in our DFT code. rev-vdW-DF2 made the structures and vibrations, from starts that learned potentials proposed, and r²SCAN+rVV10, optB88-vdW and RPBE are single points on those structures. optB88-vdW is close kin to rev-vdW-DF2, so their agreement shows little, and RPBE has no dispersion, so it binds large fragments too weakly. A star marks what is adsorbed. Each fragment is alone in its cell on a clean face, where a film that grows is crowded and rough. Energies are electronic, with no zero-point energy unless they say so. The slab is Ti30Si60, with its lowest 50 atoms held, in a cell of 1.36 nm² by 25 Å, with a dipole correction. Its k-mesh is 2×2 shifted for structures and 3×3 for energies, which are extrapolated from a Gaussian smearing of 0.2 eV. Each energy had a search for lower electronic states. rev-vdW-DF2's also tested for a magnet, and the other methods have spin only where it found one. Wavenumbers are with the slab held still, so by the reduced mass the stretch of a bond to one of its atoms is too low, by up to about half where that atom is much the lighter. Reactants and products are each at their lowest found, and apart, from runs that aren't among those timed here. Atoms count as bonded within 1.22 times the sum of their covalent radii plus 0.1 Å, and hollows of different stacking aren't told apart.", "search": "The learned potential PET-MAD began 18 scans and 40 guesses with the bonds half made, and refined the lowest, which it also tried at 24 other places. Another learned potential climbed from 32 copies of the lowest tops. DFT tried 4 of the lowest paths, and a lower one may exist. Moves between sites and conformers are taken to be faster than the step. One calculator jumped between all these structures, which is the likely cause of any warning on its trajectory's energy.", "known_errors": ["Against 15 barriers of small molecules on Ru, Rh, Ir and NiAl, derived from measurements (three are those of functionals that match molecular beams, one of them RPBE), the mean absolute error was 0.41 eV (46% of the mean size) in rev-vdW-DF2, 0.50 (55%) in r²SCAN+rVV10, 0.35 (39%) in optB88-vdW and 0.16 (18%) in RPBE. On average rev-vdW-DF2 put the 7 from the gas 0.56 eV (77%) too low, the 5 splittings on the surface 0.29 eV (31%) too low and the 3 recombinations 0.28 eV (22%) too high. In rev-vdW-DF2, 29 differences between them of over 0.2 eV (0.87 on average) were 58% off, and 86% had the right sign. So rev-vdW-DF2 missed our pass mark (0.2 eV and 25%, with differences under 50% off and 85% right in sign). RPBE met it. Trends between faces are barely tested. No measured case had a halogen, a precursor or a large ligand, or was on Mo or a silicide.", "A random 162 steps were searched again on PET-MAD alone, about three times as hard and from another seed. In rev-vdW-DF2 its top was over 0.1 eV lower (about 14% of a typical barrier) in 24, and that much higher in 11. Only 10 of the lower ones were converged saddles that lead to the products, and those were at most 0.5 eV lower.", "As a test of the program alone, VASP made r²SCAN+rVV10 single points on the same structures for 1099 steps of smaller fragments without spin. Its barriers differed from our DFT code's by a mean 0.004 eV (0.6% of their mean size), and by at most 0.03."], "outcome": "The top is a saddle that was converged on DFT's forces, with a negative curvature along its mode. DFT relaxations from its two sides gave the structures before and after it. Those could stop at 0.05 eV/Å, so either may be a shelf and no true minimum.", "top_above_the_reactants_eV": {"rev-vdW-DF2": 1.32, "r²SCAN+rVV10": 1.46, "optB88-vdW": 1.4, "RPBE": 1.47, "range": "0.15 eV, 11% of their mean size (0.14 eV without RPBE)"}, "reaction_energy_eV": {"rev-vdW-DF2": 0.47, "r²SCAN+rVV10": 0.48, "optB88-vdW": 0.51, "RPBE": 0.61, "range": "0.14 eV, 27% of their mean size (0.04 eV without RPBE)", "signs": "agree"}, "rates": {"about": "By transition-state theory, at kT/h over the highest in free energy of the top and the two sides, with no tunnelling, diffusion or count of equivalent paths. Where two fragments meet, a constant is per site, and is to be multiplied by both coverages. The adsorbate's atoms vibrate harmonically on a rigid slab, with imaginary modes and those under 50 cm⁻¹ raised to that, which understates the entropy of what is loosely bound.", "°C": [200, 300, 400], "forward": {"rev-vdW-DF2_zero_point_change_to_the_top_eV": -0.19, "rev-vdW-DF2_prefactor_over_the_top_at_300_°C_per_s": "6.4e+12", "log10_rate_constant_per_s": {"rev-vdW-DF2": [0.7, 2.8, 4.4], "r²SCAN+rVV10": [-0.8, 1.6, 3.4], "optB88-vdW": [-0.2, 2.1, 3.8], "RPBE": [-1.0, 1.5, 3.2], "range": [1.7, 1.3, 1.2], "range_without_RPBE": [1.5, 1.2, 1.0]}}, "backward": {"rev-vdW-DF2_zero_point_change_to_the_top_eV": -0.04, "rev-vdW-DF2_prefactor_over_the_top_at_300_°C_per_s": "7.1e+12", "log10_rate_constant_per_s": {"rev-vdW-DF2": [4.2, 5.7, 6.8], "r²SCAN+rVV10": [2.9, 4.6, 5.9], "optB88-vdW": [3.8, 5.4, 6.5], "RPBE": [4.1, 5.6, 6.7], "range": [1.3, 1.1, 0.9], "range_without_RPBE": [1.3, 1.1, 0.9]}}}, "in_rev-vdW-DF2": {"apart": {"CH2NH2*": "C to 1 Si; N to 1 Ti", "CHNH2*": "C to 1 Si and 1 Ti; N to 1 Ti", "H*": "H to 1 Si"}, "along_the_path": {"before": {"eV_against_the_top_on_the_structures_mesh": -1.31, "parting_C1–H3_Å": 1.1, "bonded": "C to 1 Si; N to 1 Ti"}, "top": {"eV_against_the_top_on_the_structures_mesh": 0.0, "parting_C1–H3_Å": 1.64, "bonded": "C to 1 Si and 1 Ti; H to 1 Ti; N to 1 Ti"}, "after": {"eV_against_the_top_on_the_structures_mesh": -0.45, "parting_C1–H3_Å": 2.54, "bonded": "C to 1 Si and 1 Ti; H to 1 Si and 1 Ti; N to 1 Ti"}}, "at_the_top": {"bonds_to_the_slab_Å": {"C1–Si(s)": [1.88], "C1–Ti(s)": [2.27], "H3–Ti(s)": [1.84], "N4–Ti(s)": [2.3]}, "own_bonds_Å": {"C1–H2": 1.1, "C1–N4": 1.41, "N4–H5": 1.03, "N4–H6": 1.02}, "bader_charge_e": -0.95, "bader_charges_e": {"C1": -0.48, "H2": 0.07, "H3": -0.21, "N4": -1.11, "H5": 0.39, "H6": 0.39}, "work_function_eV": {"clean": 4.95, "with_it": 4.41}, "d_band_centre_of_the_bonded_atoms_when_clean_eV": 1.01, "largest_move_of_a_slab_atom_Å": 0.28, "wavenumbers_cm-1": "1043i 139 242 299 382 550 571 706 771 933 1028 1136 1240 1449 1567 2994 3276 3427", "structure_Å": "C1 0.00 0.00 0.87; H2 0.50 -0.64 1.61; H3 1.52 0.26 0.32; N4 -0.31 1.33 1.23; H5 -1.30 1.61 1.23; H6 0.21 1.74 2.02; Ti(s) 0.60 1.33 -0.87; Si(s) -1.14 -0.78 -0.40"}}, "run_times": ["a search for a fragment's poses with the learned potential PET-MAD (96 atoms): 177 s on 16 vCPUs (AMD EPYC).", "a search for a step's saddles with the learned potential PET-MAD (96 atoms): 1,618 s on 16 vCPUs (AMD EPYC).", "rev-vdW-DF2 search for a saddle and its ends in our DFT code, with the learned potential PET-MAD choosing the steps, 2 runs (96 atoms): 698 to 1,009 s each on 16 vCPUs (AMD EPYC, Intel Xeon).", "rev-vdW-DF2 relaxation of a slab in our DFT code (90 atoms): 52 s on 16 vCPUs (Intel Xeon).", "rev-vdW-DF2 single point on a slab in our DFT code, with a search for lower electronic states, 3 runs (90 to 96 atoms): 31 to 464 s each on 16 vCPUs (AMD EPYC, Intel Xeon).", "r²SCAN+rVV10 single point on a slab in our DFT code, with a search for lower electronic states, 2 runs (90 to 96 atoms): 105 to 119 s each on 16 vCPUs (AMD EPYC).", "optB88-vdW single point on a slab in our DFT code, with a search for lower electronic states, 2 runs (90 to 96 atoms): 33 to 93 s each on 16 vCPUs (AMD EPYC, Intel Xeon).", "RPBE single point on a slab in our DFT code, with a search for lower electronic states, 2 runs (90 to 96 atoms): 44 s each on 16 vCPUs (AMD EPYC).", "searches for saddles and their ends with a learned potential, and not DFT (96 atoms): 25 s on one shared H100.", "rev-vdW-DF2 force constants of an adsorbate by finite differences in our DFT code (96 atoms): 651 s on 16 vCPUs (AMD EPYC)."]}